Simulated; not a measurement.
{"formula": "MgS", "space_group": "Fm-3m", "property": "the optical frequencies, with the atoms that move in each", "method": {"name": "lattice dynamics at Γ, starting from the crystal as relaxed in r²SCAN+rVV10", "program": "our DFT code", "run_in": "r²SCAN+rVV10", "as_run": ["Our DFT code calculated the vibrations at Γ from displacements in r²SCAN+rVV10, for the relaxed crystal."], "in_general": "The harmonic frequencies at the zone centre of the primitive cell are calculated in the ground state's own method and magnetic order, for a metal or an insulator. They leave out the longitudinal shift, anharmonicity and the rest of the zone, so they can't show that a crystal is stable. Against 15 or more crystals' measurements, r²SCAN's and HSE06's highest frequency was typically 2 or 3% off, more if soft. Our DFT code gives the force constants, or VASP the forces on displaced atoms, from which our own scripts take them. The scripts impose the crystal's symmetry and the acoustic sum rule, and find the modes."}, "notes": ["Our DFT code calculated the vibrations at Γ from displacements in r²SCAN+rVV10, for the relaxed crystal."], "values": {"lowest_optical_vibration_at_Γ_in_cm⁻¹": 244, "highest_vibration_at_Γ_without_the_longitudinal_shift_in_cm⁻¹": 244}, "structure": {"cell": {"a": 5.19}, "sites": [["Mg", "4a", 0, 0, 0], ["S", "4b", 0.5, 0.5, 0.5]], "relaxed_in": "r²SCAN+rVV10", "starting_structure": "a measured one from the Crystallography Open Database"}, "notes_on_the_results": {"notes": ["Optical vibrations at Γ in cm⁻¹: 244 (×3). Its kinetic energy is 57% Mg and 43% S. In a polar crystal these are the transverse frequencies.", "Each element's frequency in cm⁻¹, if one of its atoms moved in every primitive cell, all in step, with the other atoms held, as a root mean square over sites and directions: Mg 184 and S 160. That leaves out the forces between an atom and its own copies, the nearest 3.7 Å away, so an atom that moved alone could be far faster. The root mean square of all the frequencies at Γ, with the three acoustic ones as zero, is 172 cm⁻¹."]}, "run_times": {"this_calculation": ["Our DFT code, r²SCAN+rVV10 finite-difference Γ-point phonons with their ground state (2 atoms, 6×6×6 k-mesh): 15 s on 4 vCPUs (Intel Xeon)."]}}